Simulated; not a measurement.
{"formula": "AgScSe2", "space_group": "P-3m1", "property": "Seebeck coefficient against doping and temperature", "of": {"carriers": "holes"}, "method": {"name": "Boltzmann equation at a constant relaxation time, on r²SCAN's bands with spin–orbit coupling", "program": "The DFT code and BoltzTraP2 26.3.1", "known_error": "In our tests on 18 doped crystals with gaps under 1 eV in r²SCAN, it missed 76 measured coefficients by 24 μV/K in the median, and nine in ten by under 100."}, "notes": ["BoltzTraP2 interpolated the bands from 382 k-points that symmetry leaves distinct, and misses further points near the edges by about 1 meV.", "Each mass is that of one parabolic band with as many holes and the same conductivity or Seebeck coefficient. Those are of the holes alone, and count the undoped crystal's own among them.", "The values without an axis are for grains of all orientations side by side.", "While one sign of carrier conducts, the coefficient depends on how the relaxation time changes with energy, and not on its length. The second set of values has scattering in proportion to the density of states, which in doped crystals missed measurements by more, nearly always falling short, and sometimes had the wrong sign.", "Doping only moves the Fermi level in the static crystal's bands, which is crude at 10²¹ per cm³. Phonon drag and polarons are left out, and whether the crystal can be so doped or so heated isn't calculated.", "The remaining notes are on the crystal's structure and ground state.", "r²SCAN puts Cu's and Ag's filled d levels too high, so such a compound's gap is typically 0.6 to 1.1 eV too narrow, and can close."], "caution": "Some of these results are doubtful; see the notes after them.", "values": {"net_doping_per_cm3": [1e+18, 1e+19, 1e+20, 1e+21], "seebeck_coefficient_microvolt_per_K": {"300 K": [351, 169, 71, 74], "600 K": [486, 299, 182, 121], "900 K": [482, 430, 274, 154]}, "seebeck_coefficient_with_scattering_by_density_of_states_microvolt_per_K": {"300 K": [290, 113, 15, 30], "600 K": [386, 195, 47, 24], "900 K": [432, 268, 100, 35]}, "seebeck_coefficient_by_axis_microvolt_per_K": {"a": {"300 K": [349, 167, 67, 66], "600 K": [476, 288, 165, 112], "900 K": [447, 408, 253, 146]}, "c": {"300 K": [360, 179, 84, 86], "600 K": [526, 340, 231, 135], "900 K": [583, 488, 322, 168]}}, "conductivity_over_relaxation_time_1e18_per_ohm_m_s": {"300 K": [0.083, 0.78, 5.9, 53], "600 K": [0.069, 0.67, 5.8, 51], "900 K": [0.077, 0.58, 5.5, 48]}, "conductivity_over_relaxation_time_by_axis_1e18_per_ohm_m_s": {"a": {"300 K": [0.1, 0.96, 7.0, 49], "600 K": [0.082, 0.79, 6.5, 47], "900 K": [0.086, 0.64, 5.7, 45]}, "c": {"300 K": [0.044, 0.43, 3.9, 59], "600 K": [0.043, 0.43, 4.4, 58], "900 K": [0.06, 0.47, 4.9, 55]}}, "undoped_seebeck_coefficient_microvolt_per_K": {"600 K": 189, "900 K": 147}, "undoped_seebeck_coefficient_with_scattering_by_density_of_states_microvolt_per_K": {"600 K": 667, "900 K": 434}, "undoped_seebeck_coefficient_by_axis_microvolt_per_K": {"a": {"600 K": 175, "900 K": 88}, "c": {"600 K": 245, "900 K": 342}}, "undoped_conductivity_over_relaxation_time_1e18_per_ohm_m_s": {"600 K": 0.0013, "900 K": 0.045}, "undoped_conductivity_over_relaxation_time_by_axis_1e18_per_ohm_m_s": {"a": {"600 K": 0.0016, "900 K": 0.052}, "c": {"600 K": 0.00081, "900 K": 0.031}}, "undoped_carriers_of_each_sign_per_cm3": {"600 K": 1.2e+16, "900 K": 4.8e+17}, "fermi_level_below_the_valence_band_top_eV": {"300 K": [-0.04, 0.03, 0.18, 0.38], "600 K": [-0.15, -0.02, 0.15, 0.36], "900 K": [-0.28, -0.12, 0.08, 0.33]}, "conductivity_mass_in_electron_masses": {"300 K": [0.34, 0.36, 0.48, 0.54], "600 K": [0.41, 0.42, 0.49, 0.56], "900 K": [0.48, 0.48, 0.52, 0.58]}, "seebeck_mass_in_electron_masses": {"300 K": [0.33, 0.34, 0.52, 2.5], "600 K": [0.47, 0.51, 0.88, 2.3], "900 K": [0.92, 0.96, 1.3, 2.1]}, "highest_power_factor_over_relaxation_time_1e10_W_per_m_K2_s": {"300 K": 30, "600 K": 74, "900 K": 120}, "doping_at_that_power_factor_per_cm3": {"300 K": 8e+20, "600 K": 1e+21, "900 K": 1e+21}, "seebeck_coefficient_at_that_power_factor_microvolt_per_K": {"300 K": 84, "600 K": 121, "900 K": 154}, "with_a_coefficient_of_at_least_100_microvolt_per_K": {"highest_power_factor_over_relaxation_time_1e10_W_per_m_K2_s": {"300 K": 2.3}, "doping_at_that_power_factor_per_cm3": {"300 K": 2e+19}, "seebeck_coefficient_at_that_power_factor_microvolt_per_K": {"300 K": 128}}, "gap_of_these_bands_eV": 0.86}, "structure": {"cell": {"a": 3.896, "c": 6.627}, "sites": [["Ag", "1a", 0, 0, 0], ["Sc", "1b", 0, 0, 0.5], ["Se", "2d", "1/3", "2/3", 0.2683]], "relaxed_in": "r²SCAN", "starting_structure": "a calculated one from the Materials Project"}, "ground_state": {"method": "r²SCAN", "program": "dft", "energy_above_hull_meV_per_atom": 0, "magnetic_order": "none"}, "notes_on_the_results": {"notes": ["The undoped crystal's own electrons and holes change the coefficient by 10 μV/K or more up to 10¹⁸ per cm³ at 900 K, and the second set's often at heavier doping and lower temperature too. Those values hang on the gap, and on giving electrons and holes the same relaxation time. r²SCAN usually makes a gap too narrow. HSE06 gives these bands a gap of 1.38 eV.", "The bands have a gap of 0.86 eV, against a gap of 0.98 eV without spin–orbit coupling.", "Within 0.3 eV of their top, the valence bands have maxima at A (one valley) and at A (one valley, 0.22 eV lower). Valleys with a barrier of under 15 meV between them count as one.", "The undoped values hang on the gap, and the coefficient above all on the assumption that electrons and holes have the same relaxation time. At 600 K they hold only for a perfect crystal, since a real one's defects can outnumber so few carriers. At 300 K the gap is too wide for the sums to give them.", "The highest power factor is sought among the dopings of 10¹⁷ to 10²¹ per cm³ that give the coefficient the carriers' own sign, and leave the Fermi level within 0.5 eV of the gap. At 600 and 900 K it is still rising at one of those limits. At 300 K its coefficient is under 100 μV/K in size, so the carriers' own conduction of heat would leave a poor thermoelectric."]}, "run_times": {"this_property": ["r²SCAN+SOC single point with band energies (4 atoms, 144 k-points, bands at 54 k-points): 16 s on 4 vCPUs (AMD EPYC).", "r²SCAN+SOC single point with band energies, 2 runs (4 atoms, 144 k-points): 11 s (bands at 220 k-points) and 11 s (bands at 148 k-points) on 16 vCPUs (AMD EPYC).", "BoltzTraP2, band interpolation and Boltzmann transport (4 atoms, 5 bands, 382 irreducible k-points): 5 s on 4 vCPUs (AMD EPYC).", "BoltzTraP2, band interpolation and search for valleys (4 atoms, 5 bands, 382 irreducible k-points): 4 s on 4 vCPUs (AMD EPYC).", "Together these used 7.5 vCPU-minutes."]}}